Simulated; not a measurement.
{"material": "amorphous B₀.₆Dy₀.₄O₀.₉₁N₀.₃₉ on 4H-SiC", "family": "amorphous insulators on GaN and silicon carbide", "design": {"channel": "4H-SiC", "host": "B", "guest": "Dy", "share": 0.4, "nitrogen": 0.3}, "what": "one periodic stack of amorphous B₀.₆Dy₀.₄O₀.₉₁N₀.₃₉ and 4H-SiC(0001), with two interfaces", "formula": "Dy20B30C120H24N22O54Si120", "method": "Quenched from the melt with the learned potential PET-MAD, and partly relaxed in r²SCAN (our DFT code) with the channel's inner planes held. The barriers use this stack's line-up, HSE06 edges for the channel, and dielectric-dependent PBE0 edges for the vibrating glass. The channel is two mirrored halves, whose backs are capped with hydrogen and face each other across a gap.", "check_against_measurements": {"summary": "Barriers for holes were compared with 18 photoemission values from three groups, mostly of simple oxides on GaN. A change of insulator within one group's values was 0.63 eV off, against 1.03 eV for predicting no change, but among the metal oxides alone it was hardly better than predicting no change. Barriers for electrons failed the same check (1.6 eV off, no better than no change), and oxynitrides, the interface's own dipole and the other properties are unchecked.", "properties": {"barrier for holes": {"bar": "missed, with an error in a change of 0.63 eV, where 0.5 was allowed and predicting no change gives 1.03", "least_change_taken_as_resolved": "0.65 eV"}}, "failed": {"barrier for electrons": "an error in a change of 1.63 eV, against a bar of 0.50 and 1.60 for predicting no change"}}, "known_limit": "Against 12 measured cases on GaN and SiC, ten of this method's conduction edges were within about 0.8 eV, as often high as low. MgO's was about 3 eV too low, and that of an oxide of Al and Ti 1.5 eV too high. So a change in the barrier for electrons between insulators was no better than predicting none. Where our DFT code holds a lanthanide's 4f shell in the core, it uses pslibrary's PAW files with an added f projector. That projector was set by agreement with VASP, so a repeat in VASP isn't wholly independent.", "caveats": ["The learned potential treated Dy as Y. DFT has Dy with its 4f shell in the core, so the edges leave out any 4f levels.", "By our own rule, a cell is partly crystallised if its cations' strongest Bragg peak is over half a perfect crystal's. Glassy ones have 0.15 to 0.4 of it, and some lie between.", "The hybrid's gaps of these glasses can miss those of real films by about 2 eV either way. Silica's is 9.9 eV against a measured 8.9 (Afanas'ev and Stesmans, 2000), and MgO's barriers on GaN are 2.3 eV for holes and 0.1 for electrons, against a measured 1.2 and 2.8 (Supardan and colleagues, 2019)."], "quench_ps": 13.8, "partly_crystallised": false, "strongest_bragg_peak_of_the_cations": 0.147, "barriers_ev": {"electrons": -0.148, "holes": 2.912}, "r2scan_gap_at_one_k_point_ev": 1.527, "largest_force_left_ev_angstrom": 0.348, "structure_from_learned_potential": {"lattice_angstrom": [[9.228, 5.328, 0.0], [-9.228, 5.328, 0.0], [0.0, 0.0, 46.463]], "sites_fractional": [["Si", 0.9955, 0.5011, 0.5926], ["Si", 0.1724, 0.8392, 0.5887], ["Si", 0.9973, 0.9938, 0.5874], ["Si", 0.1678, 0.3322, 0.5913], ["Si", 0.3317, 0.6687, 0.5934], ["Si", 0.3295, 0.1604, 0.5915], ["Si", 0.4988, 0.5041, 0.5912], ["Si", 0.6672, 0.8392, 0.5922], ["Si", 0.5087, 0.0113, 0.5892], ["Si", 0.6598, 0.3386, 0.5889], ["Si", 0.8412, 0.6689, 0.5889], ["Si", 0.8387, 0.1715, 0.5884], ["C", 0.1642, 0.6667, 0.5779], ["C", 0.3382, 0.0031, 0.5754], ["C", 0.1647, 0.1643, 0.5771], ["C", 0.3323, 0.5025, 0.5773], ["C", 0.5004, 0.8364, 0.5776], ["C", 0.4923, 0.3332, 0.5764], ["C", 0.6704, 0.6714, 0.5783], ["C", 0.8331, 0.0012, 0.576], ["C", 0.6728, 0.1759, 0.5756], ["C", 0.832, 0.4999, 0.5762], ["C", 0.0039, 0.834, 0.5743], ["C", 0.0041, 0.3393, 0.5771], ["Si", 0.1662, 0.666, 0.5367], ["Si", 0.3343, 0.0007, 0.5354], ["Si", 0.1669, 0.1667, 0.536], ["Si", 0.3329, 0.5006, 0.5366], ["Si", 0.4996, 0.8331, 0.5366], ["Si", 0.4979, 0.333, 0.536], ["Si", 0.6669, 0.6677, 0.5366], ["Si", 0.8326, 0.9997, 0.5355], ["Si", 0.6677, 0.1683, 0.5354], ["Si", 0.8335, 0.4999, 0.5357], ["Si", 0.0008, 0.8332, 0.5347], ["Si", 0.0013, 0.3355, 0.5362], ["C", 0.1667, 0.5, 0.5222], ["C", 0.3333, 0.8333, 0.5222], ["C", 0.1667, 1.0, 0.5222], ["C", 0.3333, 0.3333, 0.5222], ["C", 0.5, 0.6667, 0.5222], ["C", 0.5, 0.1667, 0.5222], ["C", 0.6667, 0.5, 0.5222], ["C", 0.8333, 0.8333, 0.5222], ["C", 0.6667, 1.0, 0.5222], ["C", 0.8333, 0.3333, 0.5222], ["C", 0.0, 0.6667, 0.5222], ["C", 0.0, 0.1667, 0.5222], ["Si", 0.1667, 0.5, 0.4814], ["Si", 0.3333, 0.8333, 0.4814], ["Si", 0.1667, 1.0, 0.4814], ["Si", 0.3333, 0.3333, 0.4814], ["Si", 0.5, 0.6667, 0.4814], ["Si", 0.5, 0.1667, 0.4814], ["Si", 0.6667, 0.5, 0.4814], ["Si", 0.8333, 0.8333, 0.4814], ["Si", 0.6667, 1.0, 0.4814], ["Si", 0.8333, 0.3333, 0.4814], ["Si", 0.0, 0.6667, 0.4814], ["Si", 0.0, 0.1667, 0.4814], ["C", 0.1667, 0.6667, 0.4679], ["C", 0.3333, 0.0, 0.4679], ["C", 0.1667, 0.1667, 0.4679], ["C", 0.3333, 0.5, 0.4679], ["C", 0.5, 0.8333, 0.4679], ["C", 0.5, 0.3333, 0.4679], ["C", 0.6667, 0.6667, 0.4679], ["C", 0.8333, 0.0, 0.4679], ["C", 0.6667, 0.1667, 0.4679], ["C", 0.8333, 0.5, 0.4679], ["C", 0.0, 0.8333, 0.4679], ["C", 0.0, 0.3333, 0.4679], ["Si", 0.1667, 0.6667, 0.4272], ["Si", 0.3333, 0.0, 0.4272], ["Si", 0.1667, 0.1667, 0.4272], ["Si", 0.3333, 0.5, 0.4272], ["Si", 0.5, 0.8333, 0.4272], ["Si", 0.5, 0.3333, 0.4272], ["Si", 0.6667, 0.6667, 0.4272], ["Si", 0.8333, 0.0, 0.4272], ["Si", 0.6667, 0.1667, 0.4272], ["Si", 0.8333, 0.5, 0.4272], ["Si", 0.0, 0.8333, 0.4272], ["Si", 0.0, 0.3333, 0.4272], ["C", 1.0, 0.5, 0.4138], ["C", 0.1667, 0.8333, 0.4138], ["C", 0.0, 0.0, 0.4138], ["C", 0.1667, 0.3333, 0.4138], ["C", 0.3333, 0.6667, 0.4138], ["C", 0.3333, 0.1667, 0.4138], ["C", 0.5, 0.5, 0.4138], ["C", 0.6667, 0.8333, 0.4138], ["C", 0.5, 1.0, 0.4138], ["C", 0.6667, 0.3333, 0.4138], ["C", 0.8333, 0.6667, 0.4138], ["C", 0.8333, 0.1667, 0.4138], ["Si", 1.0, 0.5, 0.373], ["Si", 0.1667, 0.8333, 0.373], ["Si", 0.0, 0.0, 0.373], ["Si", 0.1667, 0.3333, 0.373], ["Si", 0.3333, 0.6667, 0.373], ["Si", 0.3333, 0.1667, 0.373], ["Si", 0.5, 0.5, 0.373], ["Si", 0.6667, 0.8333, 0.373], ["Si", 0.5, 1.0, 0.373], ["Si", 0.6667, 0.3333, 0.373], ["Si", 0.8333, 0.6667, 0.373], ["Si", 0.8333, 0.1667, 0.373], ["C", 0.1667, 0.6667, 0.3595], ["C", 0.3333, 0.0, 0.3595], ["C", 0.1667, 0.1667, 0.3595], ["C", 0.3333, 0.5, 0.3595], ["C", 0.5, 0.8333, 0.3595], ["C", 0.5, 0.3333, 0.3595], ["C", 0.6667, 0.6667, 0.3595], ["C", 0.8333, 0.0, 0.3595], ["C", 0.6667, 0.1667, 0.3595], ["C", 0.8333, 0.5, 0.3595], ["C", 0.0, 0.8333, 0.3595], ["C", 0.0, 0.3333, 0.3595], ["H", 0.1667, 0.6667, 0.3364], ["H", 0.3333, 0.0, 0.3364], ["H", 0.1667, 0.1667, 0.3364], ["H", 0.3333, 0.5, 0.3364], ["H", 0.5, 0.8333, 0.3364], ["H", 0.5, 0.3333, 0.3364], ["H", 0.6667, 0.6667, 0.3364], ["H", 0.8333, 0.0, 0.3364], ["H", 0.6667, 0.1667, 0.3364], ["H", 0.8333, 0.5, 0.3364], ["H", 0.0, 0.8333, 0.3364], ["H", 0.0, 0.3333, 0.3364], ["Si", 0.0064, 0.5041, 0.9996], ["Si", 0.1649, 0.8378, 0.999], ["Si", 0.9931, 0.0017, 0.9997], ["Si", 0.1702, 0.3383, 0.9983], ["Si", 0.3335, 0.6702, 0.0008], ["Si", 0.3365, 0.1691, 0.9991], ["Si", 0.5069, 0.5077, 0.0026], ["Si", 0.6703, 0.8446, 1.0], ["Si", 0.4977, 0.0069, 0.0001], ["Si", 0.671, 0.3366, 0.999], ["Si", 0.8298, 0.667, 0.9989], ["Si", 0.8353, 0.1687, 0.0015], ["C", 0.1689, 0.6725, 0.0138], ["C", 0.3308, 0.0026, 0.0142], ["C", 0.1666, 0.1688, 0.0114], ["C", 0.3367, 0.5042, 0.0138], ["C", 0.5, 0.8377, 0.0125], ["C", 0.5031, 0.3374, 0.0135], ["C", 0.6698, 0.6755, 0.0139], ["C", 0.8334, 0.0032, 0.0155], ["C", 0.6679, 0.17, 0.0137], ["C", 0.8374, 0.5041, 0.0128], ["C", 0.9967, 0.8354, 0.0125], ["C", 0.0033, 0.3362, 0.0137], ["Si", 0.167, 0.6679, 0.0541], ["Si", 0.3325, 0.0003, 0.0541], ["Si", 0.1664, 0.1671, 0.0533], ["Si", 0.3334, 0.5004, 0.0544], ["Si", 0.4998, 0.834, 0.0539], ["Si", 0.5006, 0.3334, 0.0541], ["Si", 0.6678, 0.6688, 0.0544], ["Si", 0.8335, 0.0002, 0.055], ["Si", 0.6669, 0.1676, 0.0541], ["Si", 0.8344, 0.5007, 0.0536], ["Si", 0.9993, 0.8335, 0.0536], ["Si", 0.0008, 0.3338, 0.054], ["C", 0.1667, 0.5, 0.0676], ["C", 0.3333, 0.8333, 0.0676], ["C", 0.1667, 1.0, 0.0676], ["C", 0.3333, 0.3333, 0.0676], ["C", 0.5, 0.6667, 0.0676], ["C", 0.5, 0.1667, 0.0676], ["C", 0.6667, 0.5, 0.0676], ["C", 0.8333, 0.8333, 0.0676], ["C", 0.6667, 1.0, 0.0676], ["C", 0.8333, 0.3333, 0.0676], ["C", 0.0, 0.6667, 0.0676], ["C", 0.0, 0.1667, 0.0676], ["Si", 0.1667, 0.5, 0.1084], ["Si", 0.3333, 0.8333, 0.1084], ["Si", 0.1667, 1.0, 0.1084], ["Si", 0.3333, 0.3333, 0.1084], ["Si", 0.5, 0.6667, 0.1084], ["Si", 0.5, 0.1667, 0.1084], ["Si", 0.6667, 0.5, 0.1084], ["Si", 0.8333, 0.8333, 0.1084], ["Si", 0.6667, 1.0, 0.1084], ["Si", 0.8333, 0.3333, 0.1084], ["Si", 0.0, 0.6667, 0.1084], ["Si", 0.0, 0.1667, 0.1084], ["C", 0.1667, 0.6667, 0.122], ["C", 0.3333, 0.0, 0.122], ["C", 0.1667, 0.1667, 0.122], ["C", 0.3333, 0.5, 0.122], ["C", 0.5, 0.8333, 0.122], ["C", 0.5, 0.3333, 0.122], ["C", 0.6667, 0.6667, 0.122], ["C", 0.8333, 0.0, 0.122], ["C", 0.6667, 0.1667, 0.122], ["C", 0.8333, 0.5, 0.122], ["C", 0.0, 0.8333, 0.122], ["C", 0.0, 0.3333, 0.122], ["Si", 0.1667, 0.6667, 0.1626], ["Si", 0.3333, 0.0, 0.1626], ["Si", 0.1667, 0.1667, 0.1626], ["Si", 0.3333, 0.5, 0.1626], ["Si", 0.5, 0.8333, 0.1626], ["Si", 0.5, 0.3333, 0.1626], ["Si", 0.6667, 0.6667, 0.1626], ["Si", 0.8333, 0.0, 0.1626], ["Si", 0.6667, 0.1667, 0.1626], ["Si", 0.8333, 0.5, 0.1626], ["Si", 0.0, 0.8333, 0.1626], ["Si", 0.0, 0.3333, 0.1626], ["C", 1.0, 0.5, 0.176], ["C", 0.1667, 0.8333, 0.176], ["C", 0.0, 0.0, 0.176], ["C", 0.1667, 0.3333, 0.176], ["C", 0.3333, 0.6667, 0.176], ["C", 0.3333, 0.1667, 0.176], ["C", 0.5, 0.5, 0.176], ["C", 0.6667, 0.8333, 0.176], ["C", 0.5, 1.0, 0.176], ["C", 0.6667, 0.3333, 0.176], ["C", 0.8333, 0.6667, 0.176], ["C", 0.8333, 0.1667, 0.176], ["Si", 1.0, 0.5, 0.2168], ["Si", 0.1667, 0.8333, 0.2168], ["Si", 0.0, 0.0, 0.2168], ["Si", 0.1667, 0.3333, 0.2168], ["Si", 0.3333, 0.6667, 0.2168], ["Si", 0.3333, 0.1667, 0.2168], ["Si", 0.5, 0.5, 0.2168], ["Si", 0.6667, 0.8333, 0.2168], ["Si", 0.5, 1.0, 0.2168], ["Si", 0.6667, 0.3333, 0.2168], ["Si", 0.8333, 0.6667, 0.2168], ["Si", 0.8333, 0.1667, 0.2168], ["C", 0.1667, 0.6667, 0.2303], ["C", 0.3333, 0.0, 0.2303], ["C", 0.1667, 0.1667, 0.2303], ["C", 0.3333, 0.5, 0.2303], ["C", 0.5, 0.8333, 0.2303], ["C", 0.5, 0.3333, 0.2303], ["C", 0.6667, 0.6667, 0.2303], ["C", 0.8333, 0.0, 0.2303], ["C", 0.6667, 0.1667, 0.2303], ["C", 0.8333, 0.5, 0.2303], ["C", 0.0, 0.8333, 0.2303], ["C", 0.0, 0.3333, 0.2303], ["H", 0.1667, 0.6667, 0.2534], ["H", 0.3333, 0.0, 0.2534], ["H", 0.1667, 0.1667, 0.2534], ["H", 0.3333, 0.5, 0.2534], ["H", 0.5, 0.8333, 0.2534], ["H", 0.5, 0.3333, 0.2534], ["H", 0.6667, 0.6667, 0.2534], ["H", 0.8333, 0.0, 0.2534], ["H", 0.6667, 0.1667, 0.2534], ["H", 0.8333, 0.5, 0.2534], ["H", 0.0, 0.8333, 0.2534], ["H", 0.0, 0.3333, 0.2534], ["O", 0.1616, 0.3189, 0.6264], ["O", 0.9806, 0.5797, 0.7326], ["O", 0.6248, 0.339, 0.6836], ["O", 0.6934, 0.0624, 0.6765], ["N", 0.6729, 0.21, 0.8523], ["B", 0.9423, 0.6095, 0.6414], ["O", 0.4025, 0.7854, 0.6976], ["O", 0.8503, 0.1752, 0.6237], ["O", 0.5355, 0.0442, 0.6237], ["O", 0.6827, 0.3425, 0.9644], ["O", 0.1492, 0.8391, 0.9642], ["B", 0.382, 0.5539, 0.7518], ["N", 0.3216, 0.1333, 0.6286], ["O", 0.9682, 0.6385, 0.9093], ["B", 0.8905, 0.7244, 0.6842], ["O", 0.1961, 0.8896, 0.8014], ["Dy", 0.7474, 0.2649, 0.6494], ["B", 0.2953, 0.6523, 0.8867], ["B", 0.3353, 0.5117, 0.8705], ["O", 0.3119, 0.6484, 0.9642], ["B", 0.1055, 0.5338, 0.8497], ["O", 0.9101, 0.7172, 0.7634], ["O", 0.7388, 0.8599, 0.8572], ["O", 0.3333, 0.2167, 0.8988], ["N", 0.6516, 0.2426, 0.7305], ["O", 0.8284, 0.0274, 0.9239], ["O", 0.3408, 0.8857, 0.8434], ["O", 0.1872, 0.8642, 0.6239], ["B", 0.7399, 0.2329, 0.8772], ["Dy", 0.4914, 0.8706, 0.6517], ["O", 0.8723, 0.7885, 0.8844], ["O", 0.5702, 0.5043, 0.7906], ["Dy", 0.8567, 0.435, 0.9341], ["B", 0.6627, 0.5748, 0.9498], ["O", 0.3741, 0.4212, 0.8604], ["Dy", 0.2017, 0.8033, 0.6984], ["B", 0.9109, 0.6598, 0.7367], ["O", 0.614, 0.9712, 0.8987], ["O", 0.6084, 0.8774, 0.7292], ["B", 0.2476, 0.8505, 0.7759], ["O", 0.2005, 0.082, 0.7631], ["O", 0.4941, 0.5027, 0.626], ["O", 0.5324, 0.5225, 0.9666], ["B", 0.5751, 0.2351, 0.7528], ["Dy", 0.6335, 0.3425, 0.819], ["N", 0.1965, 0.3791, 0.9617], ["O", 0.321, 0.9579, 0.6654], ["O", 0.1902, 0.016, 0.7142], ["Dy", 0.596, 0.9671, 0.8503], ["Dy", 0.6305, 0.6324, 0.8789], ["B", 0.965, 0.1255, 0.8111], ["B", 0.2804, 0.9909, 0.6392], ["B", 0.8782, 0.325, 0.7729], ["B", 0.9823, 0.5009, 0.7084], ["O", 0.3968, 0.224, 0.8262], ["B", 0.2183, 0.9972, 0.7417], ["N", 0.8041, 0.652, 0.9616], ["O", 0.6927, 0.5796, 0.8347], ["O", 0.643, 0.3469, 0.6241], ["B", 0.1746, 0.5024, 0.9605], ["O", 0.9625, 0.6507, 0.6719], ["N", 0.3276, 0.6707, 0.63], ["B", 0.3615, 0.4657, 0.7155], ["N", 0.0403, 0.5006, 0.9635], ["N", 0.8265, 0.0237, 0.8078], ["O", 0.3163, 0.7853, 0.7936], ["B", 0.7498, 0.0773, 0.9093], ["N", 0.2527, 0.8846, 0.748], ["O", 0.3889, 0.6241, 0.7771], ["N", 0.2054, 0.5262, 0.8656], ["B", 0.6596, 0.6129, 0.808], ["B", 0.8266, 0.016, 0.9546], ["B", 0.7024, 0.3291, 0.7048], ["O", 0.3829, 0.0417, 0.921], ["O", 0.685, 0.8793, 0.9646], ["B", 0.4087, 0.0822, 0.9511], ["O", 0.9697, 0.1674, 0.6945], ["Dy", 0.1792, 0.4858, 0.654], ["N", 0.3037, 0.4008, 0.7448], ["O", 0.9727, 0.9551, 0.6227], ["N", 0.4616, 0.6211, 0.7253], ["Dy", 0.9934, 0.9227, 0.7889], ["O", 0.8388, 0.1456, 0.9669], ["N", 0.3518, 0.1696, 0.9622], ["O", 0.9527, 0.9912, 0.9643], ["O", 0.7334, 0.7634, 0.7974], ["O", 0.9915, 0.9173, 0.8424], ["N", 0.9751, 0.5007, 0.6313], ["Dy", 0.8698, 0.0326, 0.6555], ["Dy", 0.3329, 0.295, 0.7867], ["Dy", 0.4535, 0.3349, 0.6532], ["N", 0.4174, 0.6306, 0.8911], ["Dy", 0.1133, 0.1708, 0.7249], ["O", 0.5085, 0.2281, 0.7758], ["B", 0.2891, 0.8591, 0.8176], ["O", 0.6239, 0.5342, 0.9212], ["N", 0.5584, 0.847, 0.8066], ["B", 0.9172, 0.8228, 0.6384], ["Dy", 0.987, 0.826, 0.9355], ["O", 0.9065, 0.987, 0.7474], ["N", 0.801, 0.2317, 0.9027], ["Dy", 0.4426, 0.8497, 0.9324], ["O", 0.6741, 0.8619, 0.6275], ["B", 0.2962, 0.0771, 0.905], ["B", 0.8709, 0.8661, 0.8604], ["Dy", 0.3682, 0.3566, 0.9371], ["Dy", 0.7306, 0.7627, 0.7422], ["N", 0.8923, 0.8358, 0.668], ["B", 0.4882, 0.7665, 0.7162], ["O", 0.9342, 0.2792, 0.7548], ["O", 0.8525, 0.3772, 0.6989], ["Dy", 0.0675, 0.759, 0.8727], ["O", 0.8175, 0.363, 0.7915], ["N", 0.8438, 0.6906, 0.7135], ["O", 0.2646, 0.7486, 0.8972], ["N", 0.4789, 0.0125, 0.9641], ["N", 0.109, 0.1999, 0.813], ["O", 0.0197, 0.5705, 0.8398], ["B", 0.706, 0.8812, 0.8045], ["O", 0.1118, 0.5418, 0.6968], ["B", 0.4356, 0.7523, 0.7916], ["Dy", 0.2265, 0.17, 0.854], ["Dy", 0.7767, 0.108, 0.7206], ["O", 0.3255, 0.3992, 0.69], ["O", 0.1683, 0.973, 0.8934], ["N", 0.8857, 0.6869, 0.6253]]}, "structure_after_r2scan": {"lattice_angstrom": [[9.228, 5.328, 0.0], [-9.228, 5.328, 0.0], [0.0, 0.0, 46.463]], "sites_fractional": [["Si", 0.9942, 0.4977, 0.5916], ["Si", 0.171, 0.8362, 0.5882], ["Si", 0.9965, 0.9906, 0.5871], ["Si", 0.1663, 0.3287, 0.5907], ["Si", 0.3299, 0.6653, 0.5925], ["Si", 0.3284, 0.1571, 0.5911], ["Si", 0.4969, 0.4997, 0.5912], ["Si", 0.6666, 0.8353, 0.5915], ["Si", 0.5078, 0.008, 0.589], ["Si", 0.6593, 0.3357, 0.5888], ["Si", 0.8397, 0.6655, 0.5885], ["Si", 0.8384, 0.1683, 0.5881], ["C", 0.1631, 0.6644, 0.5774], ["C", 0.3377, 0.0002, 0.5753], ["C", 0.1639, 0.1613, 0.577], ["C", 0.3317, 0.4994, 0.5772], ["C", 0.4997, 0.8337, 0.5775], ["C", 0.4921, 0.3304, 0.5765], ["C", 0.6687, 0.6675, 0.5783], ["C", 0.8327, 0.9984, 0.5759], ["C", 0.6722, 0.1731, 0.5757], ["C", 0.8305, 0.4968, 0.5759], ["C", 0.0028, 0.8313, 0.5741], ["C", 0.0032, 0.3361, 0.5767], ["Si", 0.1659, 0.6657, 0.5363], ["Si", 0.3343, 0.0002, 0.5353], ["Si", 0.1667, 0.166, 0.5359], ["Si", 0.3329, 0.5, 0.5364], ["Si", 0.4995, 0.8328, 0.5364], ["Si", 0.4977, 0.3324, 0.5359], ["Si", 0.6666, 0.6668, 0.5365], ["Si", 0.8327, 0.9993, 0.5354], ["Si", 0.6677, 0.1681, 0.5354], ["Si", 0.8331, 0.4993, 0.5355], ["Si", 0.0007, 0.8329, 0.5346], ["Si", 0.0011, 0.3349, 0.5359], ["C", 0.1667, 0.5, 0.5222], ["C", 0.3333, 0.8333, 0.5222], ["C", 0.1667, 1.0, 0.5222], ["C", 0.3333, 0.3333, 0.5222], ["C", 0.5, 0.6667, 0.5222], ["C", 0.5, 0.1667, 0.5222], ["C", 0.6667, 0.5, 0.5222], ["C", 0.8333, 0.8333, 0.5222], ["C", 0.6667, 1.0, 0.5222], ["C", 0.8333, 0.3333, 0.5222], ["C", 0.0, 0.6667, 0.5222], ["C", 0.0, 0.1667, 0.5222], ["Si", 0.1667, 0.5, 0.4814], ["Si", 0.3333, 0.8333, 0.4814], ["Si", 0.1667, 1.0, 0.4814], ["Si", 0.3333, 0.3333, 0.4814], ["Si", 0.5, 0.6667, 0.4814], ["Si", 0.5, 0.1667, 0.4814], ["Si", 0.6667, 0.5, 0.4814], ["Si", 0.8333, 0.8333, 0.4814], ["Si", 0.6667, 1.0, 0.4814], ["Si", 0.8333, 0.3333, 0.4814], ["Si", 0.0, 0.6667, 0.4814], ["Si", 0.0, 0.1667, 0.4814], ["C", 0.1667, 0.6667, 0.4679], ["C", 0.3333, 0.0, 0.4679], ["C", 0.1667, 0.1667, 0.4679], ["C", 0.3333, 0.5, 0.4679], ["C", 0.5, 0.8333, 0.4679], ["C", 0.5, 0.3333, 0.4679], ["C", 0.6667, 0.6667, 0.4679], ["C", 0.8333, 0.0, 0.4679], ["C", 0.6667, 0.1667, 0.4679], ["C", 0.8333, 0.5, 0.4679], ["C", 0.0, 0.8333, 0.4679], ["C", 0.0, 0.3333, 0.4679], ["Si", 0.1667, 0.6667, 0.4272], ["Si", 0.3333, 0.0, 0.4272], ["Si", 0.1667, 0.1667, 0.4272], ["Si", 0.3333, 0.5, 0.4272], ["Si", 0.5, 0.8333, 0.4272], ["Si", 0.5, 0.3333, 0.4272], ["Si", 0.6667, 0.6667, 0.4272], ["Si", 0.8333, 0.0, 0.4272], ["Si", 0.6667, 0.1667, 0.4272], ["Si", 0.8333, 0.5, 0.4272], ["Si", 0.0, 0.8333, 0.4272], ["Si", 0.0, 0.3333, 0.4272], ["C", 1.0, 0.5, 0.4138], ["C", 0.1667, 0.8333, 0.4138], ["C", 0.0, 0.0, 0.4138], ["C", 0.1667, 0.3333, 0.4138], ["C", 0.3333, 0.6667, 0.4138], ["C", 0.3333, 0.1667, 0.4138], ["C", 0.5, 0.5, 0.4138], ["C", 0.6667, 0.8333, 0.4138], ["C", 0.5, 1.0, 0.4138], ["C", 0.6667, 0.3333, 0.4138], ["C", 0.8333, 0.6667, 0.4138], ["C", 0.8333, 0.1667, 0.4138], ["Si", 1.0, 0.5, 0.373], ["Si", 0.1667, 0.8333, 0.373], ["Si", 0.0, 0.0, 0.373], ["Si", 0.1667, 0.3333, 0.373], ["Si", 0.3333, 0.6667, 0.373], ["Si", 0.3333, 0.1667, 0.373], ["Si", 0.5, 0.5, 0.373], ["Si", 0.6667, 0.8333, 0.373], ["Si", 0.5, 1.0, 0.373], ["Si", 0.6667, 0.3333, 0.373], ["Si", 0.8333, 0.6667, 0.373], ["Si", 0.8333, 0.1667, 0.373], ["C", 0.1667, 0.6667, 0.3595], ["C", 0.3333, 0.0, 0.3595], ["C", 0.1667, 0.1667, 0.3595], ["C", 0.3333, 0.5, 0.3595], ["C", 0.5, 0.8333, 0.3595], ["C", 0.5, 0.3333, 0.3595], ["C", 0.6667, 0.6667, 0.3595], ["C", 0.8333, 0.0, 0.3595], ["C", 0.6667, 0.1667, 0.3595], ["C", 0.8333, 0.5, 0.3595], ["C", 0.0, 0.8333, 0.3595], ["C", 0.0, 0.3333, 0.3595], ["H", 0.1667, 0.6667, 0.3364], ["H", 0.3333, 0.0, 0.3364], ["H", 0.1667, 0.1667, 0.3364], ["H", 0.3333, 0.5, 0.3364], ["H", 0.5, 0.8333, 0.3364], ["H", 0.5, 0.3333, 0.3364], ["H", 0.6667, 0.6667, 0.3364], ["H", 0.8333, 0.0, 0.3364], ["H", 0.6667, 0.1667, 0.3364], ["H", 0.8333, 0.5, 0.3364], ["H", 0.0, 0.8333, 0.3364], ["H", 0.0, 0.3333, 0.3364], ["Si", 0.0049, 0.5003, 0.9995], ["Si", 0.1632, 0.8334, 0.9992], ["Si", 0.9926, 0.9978, 0.0001], ["Si", 0.1682, 0.3344, 0.9986], ["Si", 0.3317, 0.6658, 0.0012], ["Si", 0.3353, 0.1647, 0.9995], ["Si", 0.5046, 0.5038, 0.0025], ["Si", 0.6688, 0.841, 0.9998], ["Si", 0.4977, 0.0044, 0.0005], ["Si", 0.6705, 0.3335, 0.9986], ["Si", 0.8266, 0.6629, 0.9988], ["Si", 0.8348, 0.165, 0.0009], ["C", 0.1676, 0.6689, 0.0136], ["C", 0.3297, 0.9987, 0.0142], ["C", 0.1658, 0.1655, 0.0114], ["C", 0.335, 0.5005, 0.0139], ["C", 0.4989, 0.8344, 0.0123], ["C", 0.5023, 0.3343, 0.0132], ["C", 0.6675, 0.6722, 0.0137], ["C", 0.8324, 0.0002, 0.0152], ["C", 0.6683, 0.1677, 0.0134], ["C", 0.8361, 0.5012, 0.0124], ["C", 0.9953, 0.8316, 0.0124], ["C", 0.0014, 0.3326, 0.0136], ["Si", 0.1666, 0.6673, 0.0542], ["Si", 0.3322, 0.9996, 0.0543], ["Si", 0.1662, 0.1665, 0.0535], ["Si", 0.3333, 0.4998, 0.0545], ["Si", 0.4996, 0.8333, 0.054], ["Si", 0.5006, 0.3329, 0.054], ["Si", 0.6675, 0.6684, 0.0544], ["Si", 0.8331, 0.9997, 0.0549], ["Si", 0.6671, 0.1673, 0.054], ["Si", 0.8342, 0.5002, 0.0536], ["Si", 0.9988, 0.8326, 0.0537], ["Si", 0.0002, 0.3329, 0.0541], ["C", 0.1667, 0.5, 0.0676], ["C", 0.3333, 0.8333, 0.0676], ["C", 0.1667, 1.0, 0.0676], ["C", 0.3333, 0.3333, 0.0676], ["C", 0.5, 0.6667, 0.0676], ["C", 0.5, 0.1667, 0.0676], ["C", 0.6667, 0.5, 0.0676], ["C", 0.8333, 0.8333, 0.0676], ["C", 0.6667, 1.0, 0.0676], ["C", 0.8333, 0.3333, 0.0676], ["C", 0.0, 0.6667, 0.0676], ["C", 0.0, 0.1667, 0.0676], ["Si", 0.1667, 0.5, 0.1084], ["Si", 0.3333, 0.8333, 0.1084], ["Si", 0.1667, 1.0, 0.1084], ["Si", 0.3333, 0.3333, 0.1084], ["Si", 0.5, 0.6667, 0.1084], ["Si", 0.5, 0.1667, 0.1084], ["Si", 0.6667, 0.5, 0.1084], ["Si", 0.8333, 0.8333, 0.1084], ["Si", 0.6667, 1.0, 0.1084], ["Si", 0.8333, 0.3333, 0.1084], ["Si", 0.0, 0.6667, 0.1084], ["Si", 0.0, 0.1667, 0.1084], ["C", 0.1667, 0.6667, 0.122], ["C", 0.3333, 0.0, 0.122], ["C", 0.1667, 0.1667, 0.122], ["C", 0.3333, 0.5, 0.122], ["C", 0.5, 0.8333, 0.122], ["C", 0.5, 0.3333, 0.122], ["C", 0.6667, 0.6667, 0.122], ["C", 0.8333, 0.0, 0.122], ["C", 0.6667, 0.1667, 0.122], ["C", 0.8333, 0.5, 0.122], ["C", 0.0, 0.8333, 0.122], ["C", 0.0, 0.3333, 0.122], ["Si", 0.1667, 0.6667, 0.1626], ["Si", 0.3333, 0.0, 0.1626], ["Si", 0.1667, 0.1667, 0.1626], ["Si", 0.3333, 0.5, 0.1626], ["Si", 0.5, 0.8333, 0.1626], ["Si", 0.5, 0.3333, 0.1626], ["Si", 0.6667, 0.6667, 0.1626], ["Si", 0.8333, 0.0, 0.1626], ["Si", 0.6667, 0.1667, 0.1626], ["Si", 0.8333, 0.5, 0.1626], ["Si", 0.0, 0.8333, 0.1626], ["Si", 0.0, 0.3333, 0.1626], ["C", 1.0, 0.5, 0.176], ["C", 0.1667, 0.8333, 0.176], ["C", 0.0, 0.0, 0.176], ["C", 0.1667, 0.3333, 0.176], ["C", 0.3333, 0.6667, 0.176], ["C", 0.3333, 0.1667, 0.176], ["C", 0.5, 0.5, 0.176], ["C", 0.6667, 0.8333, 0.176], ["C", 0.5, 1.0, 0.176], ["C", 0.6667, 0.3333, 0.176], ["C", 0.8333, 0.6667, 0.176], ["C", 0.8333, 0.1667, 0.176], ["Si", 1.0, 0.5, 0.2168], ["Si", 0.1667, 0.8333, 0.2168], ["Si", 0.0, 0.0, 0.2168], ["Si", 0.1667, 0.3333, 0.2168], ["Si", 0.3333, 0.6667, 0.2168], ["Si", 0.3333, 0.1667, 0.2168], ["Si", 0.5, 0.5, 0.2168], ["Si", 0.6667, 0.8333, 0.2168], ["Si", 0.5, 1.0, 0.2168], ["Si", 0.6667, 0.3333, 0.2168], ["Si", 0.8333, 0.6667, 0.2168], ["Si", 0.8333, 0.1667, 0.2168], ["C", 0.1667, 0.6667, 0.2303], ["C", 0.3333, 0.0, 0.2303], ["C", 0.1667, 0.1667, 0.2303], ["C", 0.3333, 0.5, 0.2303], ["C", 0.5, 0.8333, 0.2303], ["C", 0.5, 0.3333, 0.2303], ["C", 0.6667, 0.6667, 0.2303], ["C", 0.8333, 0.0, 0.2303], ["C", 0.6667, 0.1667, 0.2303], ["C", 0.8333, 0.5, 0.2303], ["C", 0.0, 0.8333, 0.2303], ["C", 0.0, 0.3333, 0.2303], ["H", 0.1667, 0.6667, 0.2534], ["H", 0.3333, 0.0, 0.2534], ["H", 0.1667, 0.1667, 0.2534], ["H", 0.3333, 0.5, 0.2534], ["H", 0.5, 0.8333, 0.2534], ["H", 0.5, 0.3333, 0.2534], ["H", 0.6667, 0.6667, 0.2534], ["H", 0.8333, 0.0, 0.2534], ["H", 0.6667, 0.1667, 0.2534], ["H", 0.8333, 0.5, 0.2534], ["H", 0.0, 0.8333, 0.2534], ["H", 0.0, 0.3333, 0.2534], ["O", 0.1585, 0.3142, 0.6259], ["O", 0.9662, 0.5512, 0.7321], ["O", 0.6136, 0.3123, 0.6847], ["O", 0.6915, 0.0474, 0.6763], ["N", 0.6369, 0.1497, 0.8529], ["B", 0.9406, 0.602, 0.6408], ["O", 0.3953, 0.7573, 0.6951], ["O", 0.8503, 0.1702, 0.6235], ["O", 0.5355, 0.0386, 0.6237], ["O", 0.6838, 0.3383, 0.9637], ["O", 0.1464, 0.8314, 0.9641], ["B", 0.3894, 0.5355, 0.7521], ["N", 0.3218, 0.128, 0.6283], ["O", 0.9619, 0.621, 0.9092], ["B", 0.8875, 0.7134, 0.6838], ["O", 0.1751, 0.8352, 0.7975], ["Dy", 0.7403, 0.2515, 0.649], ["B", 0.3049, 0.644, 0.8848], ["B", 0.337, 0.5004, 0.8661], ["O", 0.3112, 0.6428, 0.9642], ["B", 0.0799, 0.4838, 0.8578], ["O", 0.8986, 0.6896, 0.7623], ["O", 0.7387, 0.8297, 0.8471], ["O", 0.3205, 0.1986, 0.9], ["N", 0.6497, 0.2191, 0.731], ["O", 0.8433, 0.0212, 0.9237], ["O", 0.2939, 0.8194, 0.842], ["O", 0.1861, 0.8604, 0.6235], ["B", 0.7196, 0.1905, 0.876], ["Dy", 0.4926, 0.8617, 0.6508], ["O", 0.8616, 0.7709, 0.8816], ["O", 0.5706, 0.4637, 0.7906], ["Dy", 0.8563, 0.4106, 0.9335], ["B", 0.6559, 0.5669, 0.9496], ["O", 0.3707, 0.4016, 0.8591], ["Dy", 0.1994, 0.7861, 0.6955], ["B", 0.9006, 0.6348, 0.7354], ["O", 0.621, 0.9462, 0.9005], ["O", 0.6004, 0.8496, 0.7271], ["B", 0.2492, 0.8201, 0.7729], ["O", 0.1995, 0.0539, 0.7621], ["O", 0.4894, 0.4929, 0.6262], ["O", 0.5259, 0.5149, 0.9662], ["B", 0.5716, 0.2021, 0.7537], ["Dy", 0.6261, 0.3005, 0.8196], ["N", 0.1937, 0.373, 0.9616], ["O", 0.3237, 0.9501, 0.6647], ["O", 0.182, 0.9878, 0.7131], ["Dy", 0.534, 0.9001, 0.8555], ["Dy", 0.6251, 0.6003, 0.8765], ["B", 0.9701, 0.1021, 0.8111], ["B", 0.2814, 0.986, 0.6387], ["B", 0.875, 0.292, 0.7731], ["B", 0.9741, 0.477, 0.708], ["O", 0.3898, 0.191, 0.8272], ["B", 0.2156, 0.9693, 0.7402], ["N", 0.7968, 0.6465, 0.9612], ["O", 0.6894, 0.5393, 0.835], ["O", 0.6427, 0.3421, 0.6241], ["B", 0.1727, 0.4961, 0.9604], ["O", 0.9627, 0.6424, 0.6712], ["N", 0.3232, 0.6655, 0.6291], ["B", 0.3537, 0.4351, 0.7166], ["N", 0.0392, 0.4952, 0.9631], ["N", 0.8417, 0.9899, 0.8054], ["O", 0.3289, 0.7674, 0.7913], ["B", 0.7569, 0.0602, 0.9088], ["N", 0.256, 0.8606, 0.7454], ["O", 0.4214, 0.6179, 0.7768], ["N", 0.1962, 0.4951, 0.8713], ["B", 0.6595, 0.5754, 0.8078], ["B", 0.8326, 0.0112, 0.9545], ["B", 0.696, 0.3048, 0.7052], ["O", 0.3779, 0.0271, 0.9213], ["O", 0.6818, 0.8754, 0.9639], ["B", 0.4056, 0.073, 0.9512], ["O", 0.9658, 0.1472, 0.6947], ["Dy", 0.1718, 0.4808, 0.6522], ["N", 0.3051, 0.3804, 0.7467], ["O", 0.9724, 0.9482, 0.6225], ["N", 0.4514, 0.5931, 0.7237], ["Dy", 0.9858, 0.896, 0.7861], ["O", 0.8408, 0.1416, 0.966], ["N", 0.3482, 0.1597, 0.9623], ["O", 0.9521, 0.9828, 0.9645], ["O", 0.726, 0.7236, 0.7985], ["O", 0.9929, 0.8788, 0.8395], ["N", 0.9737, 0.4941, 0.6302], ["Dy", 0.8701, 0.0256, 0.6546], ["Dy", 0.3307, 0.2617, 0.7866], ["Dy", 0.4532, 0.3254, 0.6535], ["N", 0.4381, 0.6471, 0.8773], ["Dy", 0.1142, 0.1496, 0.7234], ["O", 0.5025, 0.1851, 0.777], ["B", 0.2651, 0.8077, 0.8146], ["O", 0.614, 0.5262, 0.9207], ["N", 0.5658, 0.828, 0.8107], ["B", 0.9181, 0.8158, 0.6382], ["Dy", 0.9827, 0.8103, 0.936], ["O", 0.9015, 0.9601, 0.7456], ["N", 0.7988, 0.2094, 0.9003], ["Dy", 0.4534, 0.8427, 0.9357], ["O", 0.6734, 0.8553, 0.627], ["B", 0.291, 0.0601, 0.905], ["B", 0.8701, 0.8353, 0.8553], ["Dy", 0.3596, 0.3398, 0.9382], ["Dy", 0.7212, 0.7383, 0.743], ["N", 0.8916, 0.827, 0.6678], ["B", 0.4789, 0.7381, 0.7143], ["O", 0.9331, 0.2533, 0.7541], ["O", 0.8454, 0.3549, 0.6979], ["Dy", 0.0624, 0.7368, 0.8718], ["O", 0.8116, 0.3234, 0.7924], ["N", 0.8362, 0.6728, 0.7127], ["O", 0.2837, 0.7425, 0.8974], ["N", 0.4814, 0.0106, 0.9643], ["N", 0.115, 0.1817, 0.813], ["O", 0.9875, 0.5111, 0.848], ["B", 0.7154, 0.8494, 0.814], ["O", 0.1042, 0.5224, 0.6964], ["B", 0.4559, 0.7401, 0.7925], ["Dy", 0.2226, 0.1508, 0.8543], ["Dy", 0.7722, 0.0807, 0.7201], ["O", 0.3129, 0.3556, 0.6927], ["O", 0.1704, 0.9545, 0.891], ["N", 0.8849, 0.6803, 0.6249]]}, "definitions": "The barrier for holes is the channel's valence edge less the insulator's, and that for electrons is the insulator's conduction edge less the channel's. By our own rule, the glass's valence edge passes over one filled level for every 20 anions, which in oxides usually puts it 0.2 to 0.7 eV under the highest, and with nitrogen can put it further. Its conduction edge passes over up to as many empty levels that are spread over fewer than ten atoms.", "run_times": ["r²SCAN and HSE06 on the channel's crystal in our DFT code (8 atoms): 8 s on 16 vCPUs (Intel Xeon).", "melt, quench and vibrations of the glass with PET-MAD, 6 runs (120 atoms): 1,393 to 1,706 s each on 4 vCPUs (Intel Xeon).", "r²SCAN relaxation of the glass in our DFT code, 6 runs (120 atoms): 277 to 941 s each on 16 vCPUs (Intel Xeon).", "levels of the glass in our DFT code, once with HSE06 and twice with dielectric-dependent PBE0, 6 runs (120 atoms): 308 to 363 s each on 16 vCPUs (Intel Xeon).", "melt and quench of the insulator on the channel with PET-MAD, 10 runs (294 atoms): 1,207 to 2,501 s each on 16 vCPUs (AMD EPYC).", "r²SCAN relaxation of the stack in our DFT code, 10 runs (390 atoms): 227 to 602 s each on 16 vCPUs (Intel Xeon)."]}